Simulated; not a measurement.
{"formula": "Rb2Dy2US6", "space_group": "C2/m", "property": "magnetic ground state among collinear orders", "method": {"name": "r²SCAN+rVV10", "program": "our DFT code", "known_error": "On compounds of Ce, Yb and the actinides in our tests, it told rightly whether a magnet has a net moment or is an antiferromagnet in 29 of 41, and gave moments to 30 of 43 that have no magnetic order. Its competing phases and elements may have used any of our builds. Put on one zero, their energies agreed within 0.13 meV per atom in nine of ten, but about one magnetic run in fifty ended in another state."}, "notes": ["The moments are spins alone, and a site's is that within a sphere whose radius is about 0.4 of its atom's shortest bond.", "Dy is calculated as trivalent, with its 4f electrons held in the core, so their moment and levels are left out. Its PAW file is pslibrary's, regenerated with an added f projector that was set by agreement with VASP.", "A partly filled 5f shell has several states in r²SCAN, and a calculation can end in one that is up to 0.1 eV per atom above the lowest, with another gap and another ranking of the magnetic orders.", "The moments on uranium are the spins alone, without the orbital moment, which opposes the spin and is usually as large or larger. The real moments on uranium, and their order, may be quite different, or they may vanish.", "The fillings of the 5f orbitals in these states weren't compared, so some of the difference between them may not be a coupling of the spins.", "r²SCAN puts the filled 5f levels of uranium too high and the empty ones too low, so the real gap may be much wider than r²SCAN's."], "caution": "Some of these results are doubtful; see the notes after them.", "values": {"magnetic_order_without_4f_moments": "antiferromagnetic", "kind_of_order_is_decided_in_this_method": true, "net_moment_without_4f_moments_μB_per_formula_unit": 0.0, "site_moments_without_4f_moments_μB": {"U": [1.9, -1.9]}, "list_of_orders": [{"order": "the ground state's order (spins opposed in 2/3 of the U–U pairs at 6.93 Å and all at 8.10 Å)", "energy_meV_per_magnetic_atom": -52}, {"order": "spins opposed in 2/3 of the U–U pairs at 6.93 Å and none at 8.10 Å", "energy_meV_per_magnetic_atom": -51}, {"order": "parallel spins", "energy_meV_per_magnetic_atom": 0}, {"order": "spins opposed in none of the U–U pairs at 6.93 Å and all at 8.10 Å", "energy_meV_per_magnetic_atom": 0.0}]}, "structure": {"cell": {"a": 6.935, "b": 12.047, "c": 8.084, "beta": 106.88}, "sites": [["Rb", "4g", 0, 0.1682, 0], ["Dy", "4h", 0, 0.3334, 0.5], ["U", "2c", 0, 0, 0.5], ["S", "4i", 0.2657, 0, 0.3115], ["S", "8j", 0.2282, 0.1662, 0.6888]], "relaxed_in": "r²SCAN+rVV10", "starting_structure": "a calculated one from the Alexandria database"}, "ground_state": {"method": "r²SCAN+rVV10", "program": "our DFT code", "energy_above_hull_meV_per_atom": 7}, "notes_on_the_results": {"notes": ["By their coarse meshes of k-points, the list's energies can be several meV off.", "Spins are opposed in all of the U–U pairs at 6.93 Å and in half at 6.95 Å. The spins form alternating (1 1 −1) layers, 5.3 Å apart. With its spins parallel, the net moment is 2.00 μB per formula unit, which counts the spin outside the spheres too.", "This is the lowest state found from seven collinear starts. The list's distances and energies, per U, are from rougher runs with fewer k-points, on the structure relaxed from parallel spins. With the two compared states relaxed and with the full k-points, this state lies 56 meV per U below parallel spins. The list leaves out further states, from −0.1 up.", "In its magnetic order, a distortion strains the crystal by up to 0.3%, which is averaged out in the structure that is given.", "A further run with spin–orbit coupling gave no result, since in it the electrons did not reach self-consistency."]}}